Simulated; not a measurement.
{"formula": "Ti5Te", "space_group": "Cmmm", "property": "magnetic ground state among collinear orders", "method": {"name": "r²SCAN", "program": "dft", "known_error": "On metals with no moment on V to Ni or in an f shell in our tests, it told rightly whether a magnet has a net moment or is an antiferromagnet in 4 of 7, gave moments to 7 of 18 that have no magnetic order, and made weak magnets' moments several times too large. Its competing phases and elements may have used one too. Put on one zero, their energies agreed within 0.13 meV per atom in nine of ten, but about one magnetic run in fifty ended in another state."}, "notes": ["The moments are spins alone, and a site's is that within a sphere whose radius is about 0.4 of its atom's shortest bond.", "A label such as Ti1 counts that element's sites, in the structure's order.", "The values with spin–orbit coupling rest on a further run, with no atom moved and the spins started along c. All the others leave it out.", "r²SCAN can give a metal moments that are too large, or that the real one lacks, and can choose the wrong order."], "caution": "Some of these results are doubtful; see the notes after them.", "structure": {"cell": {"a": 4.103, "b": 13.102, "c": 3.983}, "sites": [["Ti", "2a", 0, 0, 0], ["Ti", "4i", 0, 0.3268, 0], ["Ti", "4j", 0, 0.1728, 0.5], ["Te", "2c", 0.5, 0, 0.5]], "relaxed_in": "r²SCAN", "starting_structure": "a calculated one from the Alexandria database"}, "values": {"magnetic_order": "antiferromagnetic", "kind_of_order_is_decided_in_this_method": true, "net_moment_μB_per_formula_unit": 0.0, "site_moments_μB": {"Ti1": [1.08, -1.08], "Ti2": [0.1, -0.1]}, "with_spin_orbit": {"sizes_of_spin_moments_μB": {"Ti": {"from": 0.0, "to": 1.09}}}, "without_it_on_the_same_k_points": {"sizes_of_spin_moments_μB": {"Ti": {"from": 0.0, "to": 1.09}}}, "list_of_orders": [{"order": "the ground state's order (spins opposed in all of the Ti1–Ti1 pairs at 3.97 Å and none at 5.68 Å)", "energy_meV_per_magnetic_atom": -66}, {"order": "spins opposed in all of the other Ti2–Ti3 pairs at 2.85 Å, all of the Ti2–Ti2 pairs at 2.88 Å, none of the Ti1–Ti1 pairs at 3.97 Å, none at 5.68 Å and none of the Ti2–Ti2 pairs at 6.03 Å (0.3 to 0.7 μB on Ti)", "energy_meV_per_magnetic_atom": -25}, {"order": "spins opposed in half of the Ti2–Ti2 pairs at 2.88 Å, none of the Ti1–Ti1 pairs at 3.97 Å, all at 5.68 Å and all of the Ti2–Ti2 pairs at 6.03 Å", "energy_meV_per_magnetic_atom": -14.3}, {"order": "no moments", "energy_meV_per_magnetic_atom": 0}]}, "ground_state": {"method": "r²SCAN", "program": "dft", "energy_above_hull_meV_per_atom": 75}, "notes_on_the_results": {"notes": ["By their coarse meshes of k-points, the list's energies can be several meV off.", "Spins are opposed in all of the Ti1–Ti1 pairs at 3.98 Å and in all at 4.10 Å. The spins form alternating (111) layers, 2.8 Å apart. The pairs that Te bridges at over 140° are Ti–Te–Ti at 5.72 Å (180°), all parallel.", "This is the lowest state found from 31 collinear starts. The list's distances and energies, per magnetic atom, are from rougher runs with fewer k-points, on the structure relaxed from parallel spins. With the two compared states relaxed and with the full k-points, this state lies 73 meV per magnetic atom below the state without moments. The list leaves out further states, from −3.7 up. The atoms that count as magnetic here are 1/5 of the Ti."]}}